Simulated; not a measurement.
{"formula": "GaOBr", "space_group": "Pca2_1", "property": "band gap", "method": {"name": "HSE06, without phonons or spin–orbit coupling, but for the values that name the coupling", "program": "dft", "known_error": "In our tests on 31 oxides and halides of Zn, Cd, Ga, In, Ge, Sn or Sb, HSE06's gap was nearly always narrower than the measured one, by 0.55 eV on average."}, "caution": "The crystal's structure or ground state is in some doubt; see the notes after the results.", "structure": {"cell": {"a": 5.708, "b": 8.718, "c": 5.087}, "sites": [["Ga", "4a", 0.0851, 0.0992, 0], ["O", "4a", 0.1278, 0.0395, 0.3475], ["Br", "4a", 0.0071, 0.6585, 0.3888]], "relaxed_in": "r²SCAN+rVV10", "starting_structure": "a calculated one, made by putting other elements into a structure from the Materials Project or the Crystallography Open Database and relaxing it with the learned potential PET-OMat"}, "values": {"band_gap_eV": 3.3, "gap_type": "direct", "valence_top_at": "Γ", "conduction_bottom_at": "Γ", "least_direct_gap_eV": 3.3, "band_gap_with_spin_orbit_eV": 3.21}, "ground_state": {"method": "r²SCAN+rVV10", "program": "dft", "energy_above_hull_meV_per_atom": 5, "band_gap_eV": 2.48, "magnetic_order": "none"}, "notes_on_the_results": {"notes": ["The gap with spin–orbit coupling is HSE06's, less the 0.09 eV that the coupling takes from the gap in r²SCAN on this structure.", "The remaining notes are on the crystal's structure and ground state.", "Learned potentials relaxed some other structures of this formula and put them higher, and DFT didn't calculate them, so one may still be lower."]}, "run_times": {"this_property": ["HSE06 single point with band energies (12 atoms, 54 k-points, bands at 2 k-points): 24 s on 16 vCPUs (Intel Xeon).", "r²SCAN single point, 2 runs (12 atoms): 12 s (36 k-points) and 37 s (150 k-points) on 4 vCPUs (Intel Xeon).", "r²SCAN single point with band energies, 2 runs (12 atoms, 36 k-points): 8 s (bands at 4 k-points) and 38 s (bands at 70 k-points) on 4 vCPUs (Intel Xeon).", "r²SCAN+SOC single point with band energies (12 atoms, 36 k-points, with a search for the band edges over many further k-points): 75 s on 16 vCPUs (Intel Xeon).", "Together these used 33 vCPU-minutes.", "Of these, the runs added for a study of the band edges with spin–orbit coupling (methods run: r²SCAN, r²SCAN+SOC) used 26 vCPU-minutes.", "A calculation may also rest on runs that weren't added for it."]}}